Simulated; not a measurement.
{"formula": "Ca2Zn4GeSi3", "space_group": "P-4m2", "property": "plasma frequency and Fermi velocity", "method": {"name": "r²SCAN", "program": "The DFT code and BoltzTraP2 26.3.1", "known_error": "In our tests on 28 metals, its plasma frequencies missed the measured ones by 13% in the median and were mostly too high, most of all in the magnets Fe and FeSn, at 1.7 and 2.6 times the measured."}, "notes": ["BoltzTraP2 interpolated the bands from 4752 irreducible k-points. The sums over the Fermi surface are at 300 K, without spin–orbit coupling. The plasma frequency is Drude's, unscreened. All electrons are taken to have one mean free path λ, which isn't calculated. Correlations that make electrons heavier are left out."], "structure": {"cell": {"a": 4.181, "c": 10.439}, "sites": [["Ca", "2g", 0, 0.5, 0.2468], ["Zn", "1a", 0, 0, 0], ["Zn", "1b", 0.5, 0.5, 0], ["Zn", "2g", 0, 0.5, 0.6378], ["Ge", "1c", 0.5, 0.5, 0.5], ["Si", "1d", 0, 0, 0.5], ["Si", "2g", 0, 0.5, 0.865]], "relaxed_in": "r²SCAN", "starting_structure": "a calculated one from the Alexandria database"}, "values": {"plasma_frequency_eV": 4.87, "rms_fermi_velocity_1e5_m_per_s": 9.99, "resistivity_times_mean_free_path_1e-16_ohm_m2": 22.7, "lowest_plasma_frequency_eV": 1.67, "highest_plasma_frequency_eV": 5.85, "resistivity_times_mean_free_path_along_best_axis_1e-16_ohm_m2": 16.1, "resistivity_times_mean_free_path_along_worst_axis_1e-16_ohm_m2": 124}, "ground_state": {"method": "r²SCAN", "program": "dft", "energy_above_hull_meV_per_atom": 55, "magnetic_order": "none"}, "notes_on_the_results": {"notes": ["The plasma frequency is 5.85 eV in the ab plane and 1.67 along c, with a root mean square of 4.87. On their own k-mesh, these sums have 0.17 states per eV and atom at the Fermi level.", "The resistivity times λ is 16.1 × 10⁻¹⁶ Ω m² in the ab plane and 124 along c, with a harmonic mean of 22.7."]}, "run_times": {"this_property": ["r²SCAN single point with band energies (10 atoms, 256 k-points, bands at 50 k-points): 17 s on 4 vCPUs (AMD EPYC).", "r²SCAN single point with band energies, 11 runs (10 atoms, 256 k-points): from 10 s (bands at 126 k-points) to 1.9 min (bands at 2,376 k-points) on 16 vCPUs, summing to 5.1 min.", "BoltzTraP2, band interpolation and Boltzmann transport, 5 runs (10 atoms, 5 bands): from 5 s (50 irreducible k-points) to 22 s (1,768 irreducible k-points) on 4 vCPUs (Intel Xeon), summing to 52 s.", "BoltzTraP2, band interpolation and Boltzmann transport (10 atoms, 5 bands, 4,752 irreducible k-points): 1.8 min on 32 vCPUs (AMD EPYC).", "Together these used 2.4 vCPU-hours."]}}